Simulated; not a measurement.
{"formula": "Cs2Li2PaS4", "space_group": "C2/m", "property": "effective masses", "method": {"name": "r²SCAN+rVV10 without spin–orbit coupling or phonons, as the bare bands' conductivity masses, averaged over each edge's carriers at 300 K", "program": "The DFT code and BoltzTraP2 26.3.1"}, "notes": ["A carrier's mass is the harmonic mean over directions.", "The distance to the next band is the least at one k-point, among the states within 0.1 eV of the edge.", "The masses are averaged over magnetic domains.", "The moments are held in their order, which a real crystal may have lost at 300 K. Another order, even of nearly the same energy, can halve or double a heavy mass.", "Values are capped at 50 mₑ. A heavier mass is only rough, and the interpolation's noise can make it far too light.", "In reality an actinide's 5f bands are much changed by spin–orbit coupling and by correlation, which are left out, so the figures for any edge that is made of them are only a rough guide.", "The remaining notes are on the crystal's structure and ground state.", "Few compounds of Pa have been made, so a missing competing phase is likelier than usual.", "A partly filled 5f shell has several states in r²SCAN, and a calculation can end in one that is up to 0.1 eV per atom above the lowest, with another gap and another ranking of the magnetic orders.", "r²SCAN puts the filled 5f levels of protactinium too high and the empty ones too low, so the real gap may be much wider than r²SCAN's.", "With spin–orbit coupling a gap in r²SCAN+rVV10 is usually too narrow, so it needn't be nearer the real one than the gap without.", "r²SCAN+rVV10 can choose the wrong magnetic order, or give one to a crystal that really has none."], "caution": "Some of these results are doubtful; see the notes after them.", "values": {"electron_mass_mₑ": 4.3, "electron_masses_by_direction_mₑ": {"at 2° from c": 2.0, "along b": 5.9, "at 2° from the normal to the bc plane": 40}, "electron_density_of_states_mass_mₑ": 5.5, "effective_density_of_conduction_states_at_300_K_per_cm3": 3.3e+20, "distance_to_the_next_conduction_band_of_its_spin_eV": 0.13, "hole_mass_mₑ": "over 50", "hole_masses_by_direction_mₑ": {"along b": "over 50", "at 11° from [101]": "over 50", "at 24° from c": "over 50"}, "hole_density_of_states_mass_mₑ": 26, "effective_density_of_valence_states_at_300_K_per_cm3": 3.3e+21, "distance_to_the_next_valence_band_of_its_spin_eV": 2.0}, "structure": {"cell": {"a": 15.098, "b": 4.176, "c": 7.917, "beta": 108.68}, "sites": [["Cs", "4i", 0.1409, 0, 0.563], ["Li", "4i", 0.3185, 0, 0.0141], ["Pa", "2a", 0, 0, 0], ["S", "4i", 0.1901, 0, 0.1455], ["S", "4i", 0.4813, 0, 0.2182]], "relaxed_in": "r²SCAN+rVV10", "starting_structure": "a calculated one from the Alexandria database"}, "ground_state": {"method": "r²SCAN+rVV10", "program": "dft", "energy_above_hull_meV_per_atom": 0, "magnetic_order": "antiferromagnetic"}, "notes_on_the_results": {"notes": ["Holes: 350 mₑ along b, 670 at 11° from [101] and 1700 at 24° from c, with a harmonic mean of 610. Their density-of-states mass, with all bands and valleys, is 25.9 mₑ. At the edge's own wavevector, the next band of its spin lies 2.34 eV lower. Among the states within 0.1 eV of the edge, that vertical distance falls to about 2.00 eV.", "The gap of these bands, 0.78 eV, is well under HSE06's, 2.08, so their edges may be other states than the real ones, or have other shapes.", "The magnetic cell is twice as large as the crystal's primitive cell. That folds the bands, so the next band can be the same one, brought from another wavevector.", "The remaining notes are on the crystal's structure and ground state.", "The ground state's moments on protactinium are the spins alone, without the orbital moments that spin–orbit coupling brings. The real moments on protactinium, and their order, may be quite different, or they may vanish."], "on_the_method": {"known_error": "We have no test on magnets or on bands as narrow as its electrons' and holes', whose masses depend strongly on the functional, and whose real carriers often hop as small polarons."}}, "run_times": {"this_property": ["r²SCAN+rVV10 single point with band energies, 6 runs (18 atoms, 100 k-points, spin-polarised): from 26 s (bands at 1 k-point) to 68 s (bands at 320 k-points) on 16 vCPUs (AMD EPYC), summing to 5.1 min.", "BoltzTraP2, band interpolation and Boltzmann transport (18 atoms, 10 bands, 602 irreducible k-points): 8 s on 4 vCPUs (Intel Xeon).", "Together these used 82 vCPU-minutes."]}}